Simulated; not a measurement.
{"formula": "Ba3RhBi", "space_group": "Pm-3m", "property": "optical response and colour of a metal", "method": {"name": "r²SCAN+rVV10", "program": "dft", "known_error": "In our tests on 21 metals, its reflectance near 633 nm missed the measured one by 4 percentage points in the median, but by 19 to 28 in copper, TiN and AuAl₂, and in an earlier test by 38 in VN."}, "notes": ["The spectrum is that of independent particles, without local fields or spin–orbit coupling. The free electrons' damping isn't calculated, but taken as 0.1 eV. The transitions between bands are smeared by 0.1 eV, and their lifetimes, which would smooth peaks and dips, are left out.", "A reflectance is a flat surface's at normal incidence, and the colour is that of its mirror reflection in daylight. They and ε are means over polarisations. The film is free-standing and has that mean ε, and the sunlight is AM1.5G. The sphere is far smaller than the wavelength, and a value for a range is a mean over photon energy. The dip is the lowest clear local minimum from 390 to 750 nm, and its place is only rough.", "The lowest plasmon is taken as the first energy at which ε₁ rises through zero with an ε₂ under 2, or under 5 if that zero is sharp. The strongest peak of energy loss can lie far higher. Over 8 eV ε₁ often grazes zero, so the plasmon can be many eV wide, and another zero could have counted. Its energy hasn't been tested against measurement."], "structure": {"cell": {"a": 5.772}, "sites": [["Ba", "3c", 0, 0.5, 0.5], ["Rh", "1b", 0.5, 0.5, 0.5], ["Bi", "1a", 0, 0, 0]], "relaxed_in": "r²SCAN+rVV10", "starting_structure": "a calculated one from the Alexandria database"}, "values": {"unscreened_plasma_energy_of_free_electrons_eV": 1.99, "lowest_plasmon_eV": 8.03, "interband_onset_eV": null, "reflectance_percent": {"450 nm": 41, "550 nm": 42, "633 nm": 42, "650 nm": 43}, "permittivity_at_633_nm": {"ε1": 4.5, "ε2": 13}, "dip_in_reflectance": {"wavelength_nm": 410, "reflectance_percent": 38}, "interband_ε2": {"0.5 eV": 12, "0.75 eV": 12, "1 eV": 12, "1.25 eV": 14, "1.5 eV": 19, "2 eV": 13, "3 eV": 10, "5 eV": 6.1}, "colour_CIELAB": {"L*": 72, "a*": -6, "b*": 1, "C*": 6}, "sunlight_absorbed_by_an_opaque_piece_percent": 56, "daylight_through_a_10_nm_film_percent": 31, "absorption_of_a_small_sphere_in_water_um2_per_um3": {"400 to 700 nm": 17, "700 to 1350 nm": 4.7}, "mean_interband_ε2_from_800_to_2500_nm": 13}, "ground_state": {"method": "r²SCAN+rVV10", "program": "dft", "energy_above_hull_meV_per_atom": 63, "magnetic_order": "none"}, "notes_on_the_results": {"notes": ["The mean ε₁ first rises through zero at 0.44 eV, but with an ε₂ of 17 that is too damped to count as a plasmon. The lowest zero that is sharp, or has little loss, is the plasmon at 8.03 eV.", "Up to 8 eV, the mean ε₂ of the transitions between bands has local peaks of 19 at 1.6 eV, 18 at 2.4 eV and 14 at 3.3 eV. It is already over 1 at 0.3 eV, the lowest energy that is looked at, so no onset is given. A clear window, in which it stays under 1 just above the plasmon, is looked for only where the plasmon lies under 5 eV.", "The absorption of a small sphere of it in water has no strong, clear peak between 0.5 and 5 eV, but rises to 89 μm² per μm³ by 5 eV. The sphere's plasmon needs ε₁ near −3.5 and a small ε₂."]}, "run_times": {"this_property": ["r²SCAN+rVV10 single point with independent-particle optics (5 atoms, 500 k-points, 104 bands, k·p interpolation between the k-points): 36 s on 4 vCPUs (Intel Xeon)."]}}